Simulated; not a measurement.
{"formula": "Cd4As2Br3", "space_group": "Pa-3", "property": "the gap and the moments in a hybrid functional", "method": {"name": "a hybrid functional, starting from the crystal as relaxed in r²SCAN+rVV10", "program": "dft", "settings": {"hybrid": "r2SCANh"}, "run_in": "r²SCANh", "as_run": ["The DFT code calculated the crystal as relaxed in r²SCAN+rVV10, with no atom moved, in r²SCANh, which has 10% exact exchange at every range, with the rest of exchange and correlation from r²SCAN."], "in_general": "Bands and any moments are made self-consistent in the hybrid from the ground state's magnetic order, with atoms held and without spin–orbit coupling. The less a crystal screens, the more exact exchange it needs. In our tests against 125 nonmagnetic solids' measured gaps, HSE06 was mostly nearer where PBE0 gave under 5 eV, which averaged 0.5 too wide. PBE0 was nearer above. Beyond 6.5 eV both fell short. The DFT code gives the levels and the moments, and our own scripts find the band edges among them."}, "notes": ["The DFT code calculated the crystal as relaxed in r²SCAN+rVV10, with no atom moved, in r²SCANh, which has 10% exact exchange at every range, with the rest of exchange and correlation from r²SCAN."], "structure": {"cell": {"a": 12.62}, "sites": [["Cd", "8c", 0.2186, 0.2186, 0.2186], ["Cd", "24d", 0.0139, 0.7485, 0.4742], ["As", "8c", 0.101, 0.101, 0.101], ["As", "8c", 0.4453, 0.4453, 0.4453], ["Br", "24d", 0.0679, 0.7389, 0.6888]], "relaxed_in": "r²SCAN+rVV10", "starting_structure": "a measured one from the Crystallography Open Database"}, "values": {"band_gap_by_r²SCANh_in_eV": 1.98}, "notes_on_the_results": {"notes": ["Band gap (r²SCANh): 1.98 eV, direct, at Γ. r²SCAN+rVV10's own gap is 1.45 eV, and direct."]}, "run_times": {"this_calculation": ["r²SCANh single point (72 atoms, 4 k-points): 37 s on 32 vCPUs (AMD EPYC)."]}}